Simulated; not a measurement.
{"formula": "Ba4Ag2O", "space_group": "I4/mmm", "property": "Bader charges", "method": {"name": "r²SCAN, with Bader's analysis of the density", "program": "our DFT code", "known_error": "In our tests on over 100 crystals, our DFT code's and VASP's mean charges of an element differed by 0.01 e in the median, and by about 0.3 e at most, in perchlorates, where our DFT code's match a calculation with all the electrons."}, "notes": ["A Bader charge is not an oxidation state: in a salt it's usually smaller, and in an alloy it also counts how the atoms share the space.", "Our own script averages the atoms' charges, and gives any maximum of the density on a bond between two like atoms of a non-metal or metalloid to those atoms.", "Electrons between the atoms, as in an electride, count as an atom's unless the density has a maximum there."], "values": {"mean_charges_e": {"Ba": 1.15, "Ag": -1.55, "O": -1.5}, "mean_basin_volumes_Å3": {"Ba": 32.4, "Ag": 50.1, "O": 17.4}}, "structure": {"cell": {"a": 5.328, "c": 17.415}, "sites": [["Ba", "4c", 0, 0.5, 0], ["Ba", "4e", 0, 0, 0.1749], ["Ag", "4e", 0, 0, 0.368], ["O", "2a", 0, 0, 0]], "relaxed_in": "r²SCAN", "starting_structure": "a calculated one from the Alexandria database"}, "ground_state": {"method": "r²SCAN", "program": "our DFT code", "energy_above_hull_meV_per_atom": 61, "magnetic_order": "none"}, "notes_on_the_results": {"notes": ["The remaining notes are on the crystal's structure and ground state.", "Another structure of this formula, one from Alexandria in space group P2_1/m, lies 22 meV per atom below the crystal."]}, "run_times": {"this_property": ["Our DFT code, r²SCAN single point with Bader charges (7 atoms, 392 k-points): 32 s on 4 vCPUs (Intel Xeon)."]}}